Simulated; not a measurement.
{"material": "amorphous SiO₂/largely crystalline HfO₂ with an oxide layer of 50% B and 50% Sc", "family": "dipole layers between amorphous silica and largely crystalline hafnia", "design": {"dopant": "B", "codopant": "Sc", "share": 50}, "added_cations_1e14_per_cm2": {"B": 3.63, "Sc": 3.63}, "method": "Learned potentials made this structure. NEP89 quenched the two films, and PET-MAD relaxed them, and then, with every mass set to 25 u, melted the middle of the stack at 5000 K, held it at 3200 K for 4.5 ps, cooled it to 1400 K in 9 ps and then to 100 K, and relaxed it. r²SCAN at 500 eV (PAW, Γ point, dipole correction) then relaxed it for up to 12 steps, towards 0.12 eV/Å. Atoms tagged 0 stayed where the potentials put them, and those tagged 2 moved as one body. The undoped stacks' and crystalline oxides' values were calculated beforehand in the DFT code, with the same PAW files. A threshold shift is the vacuum step of a blank, which is the same stack with a layer of HfO₂, less this stack's.", "check_against_measurements": "This method missed its check: for six elements, differences between mean shifts were 0.32 V off, where 0.25 was allowed and predicting no change gives 0.44. That supports a large change's direction, and not its size. The other quantities are unchecked. No measured shift was compared for B. Measured with Sc alone, in other stacks: −0.05 V for a whole film of its oxide, with fixed charge taken out (Adachi et al., ECS Transactions 11(4), 157, 2007).", "limits": "There is no silicon channel, gate metal or fixed charge, and the layer was put at the interface by hand. The potentials have no explicit long-range electrostatics. PET-MAD's energies favour large dipoles more than r²SCAN's do, so it probably exaggerates differences between layers. The slab's free faces can set its gap. The melt's height is fixed by an assumed volume for each oxide, which the added thickness mostly repeats.", "note": "This is one small glass. Its step scatters from glass to glass by 0.6 to 1.2 V, depending on the layer, so only the mean of many is a prediction. A state's shares are as the DFT code divides it among the atoms, and another division would give other shares.", "zero_of_the_shifts": "The blank only adds HfO₂ to HfO₂, which should shift nothing, yet its vacuum step lies 0.26 ± 0.05 V from that of the stack with no layer, for an unknown cause. So the zero of these shifts is unsure by about that much, and those from the blank were mostly more negative than the measured ones. This layer's mean shift is negative from the blank and positive from the stack with no layer, so the calculation doesn't show which way it moves a threshold.", "threshold_shift_of_all_cells_V": {"mean": -0.208, "standard_error": 0.075, "cells": 126, "mean_from_the_stack_with_no_layer": 0.061}, "r2SCAN": {"vacuum_step_hafnia_less_silica_eV": -0.709, "slab_gap_eV": 4.562, "highest_filled_state_shares": {"O": 0.95, "Si": 0.0, "Hf": 0.05, "Sc": 0.0, "B": 0.0}, "lowest_empty_state_shares": {"O": 0.39, "Si": 0.0, "Hf": 0.6, "Sc": 0.0, "B": 0.0}, "threshold_shift_V": -0.318, "largest_force_left_eV_per_angstrom": 0.112, "dopants": {"B": {"effective_coordination_number": 2.98, "oxygen_bond_angstrom": 1.364, "share_of_its_oxygens_on_Si": 0.55, "share_of_its_oxygens_on_Hf": 0.36}, "Sc": {"effective_coordination_number": 4.74, "oxygen_bond_angstrom": 2.064, "share_of_its_oxygens_on_Si": 0.19, "share_of_its_oxygens_on_Hf": 0.81}}, "Si_O_Si_bridges": 43, "oxygens_on_one_Si": 10, "O_O_bonds": 0}, "structure_from_the_learned_potentials": {"cell_angstrom": [10.5, 10.5, 29.0], "elements": "O Si O Si O O O O O O Si O Si O O O O Si O Si O O O Si O O Si O O O O Si Si Si O O Si O Si O O O O O O O Si Si Si O Si O Si Si O Si O O O O Si O Si Si O O O O O O Si O O Hf O O O O O O O Hf O O Hf O O Hf Hf Hf Hf O O O O O Hf O O O O O Hf O Hf Hf Hf O Hf O Hf Hf O O O Hf O Hf Hf O O O O Hf O O O O O O Hf O O Hf O O Hf O O Hf Hf O O O O Sc B B Sc O O O O Sc Sc O B B O O O O O O", "tags": "10001100010110110101101110011001111100011100111000100111100001000000010011211212221112221112221121211221212112211211211221221222211222112112221111111111111111111111", "positions_angstrom": [[1.404, 3.791, 9.679], [8.499, 0.38, 6.557], [6.005, 5.307, 8.149], [9.253, 5.872, 7.092], [6.938, 1.774, 12.338], [6.588, 3.573, 10.32], [2.183, 1.842, 8.338], [8.112, 10.235, 8.0], [0.698, 2.908, 6.417], [6.25, 8.948, 9.41], [9.8, 2.844, 7.264], [9.179, 5.344, 10.66], [1.019, 2.237, 9.379], [5.594, 0.103, 7.53], [9.898, 7.42, 15.105], [9.04, 0.616, 11.424], [1.512, 9.627, 8.006], [6.74, 8.342, 10.828], [10.091, 1.973, 8.601], [9.322, 6.826, 9.985], [4.173, 4.146, 9.592], [7.318, 10.379, 5.545], [6.81, 0.911, 9.933], [2.746, 4.439, 10.302], [6.872, 9.611, 11.855], [7.854, 5.862, 6.26], [1.434, 7.113, 6.243], [0.422, 1.166, 13.264], [2.671, 8.448, 9.987], [1.994, 0.681, 5.977], [9.397, 4.352, 7.63], [1.792, 7.376, 10.855], [10.202, 1.629, 11.883], [9.631, 5.847, 14.92], [9.512, 5.584, 13.3], [4.471, 7.882, 13.128], [5.011, 2.874, 6.342], [5.503, 6.865, 6.042], [4.252, 7.87, 6.05], [8.222, 7.759, 10.676], [1.925, 7.644, 12.413], [0.937, 1.497, 10.814], [9.069, 6.907, 8.355], [4.816, 9.271, 5.334], [0.26, 7.428, 10.372], [2.486, 5.999, 10.407], [6.484, 3.262, 11.936], [2.5, 8.381, 8.398], [2.096, 2.129, 6.733], [8.59, 2.023, 6.534], [2.931, 8.412, 13.462], [5.71, 4.23, 5.761], [5.738, 3.947, 9.025], [9.009, 4.639, 12.12], [7.457, 4.375, 12.546], [7.424, 0.563, 11.411], [9.723, 3.168, 12.008], [1.685, 7.072, 7.862], [0.053, 6.23, 6.124], [9.991, 10.393, 6.251], [1.025, 9.971, 6.476], [5.0, 3.313, 12.578], [6.66, 10.376, 8.712], [6.28, 5.552, 6.548], [3.852, 8.416, 7.516], [5.303, 1.534, 5.46], [3.381, 3.003, 6.308], [5.571, 2.79, 7.886], [1.128, 8.597, 5.648], [0.519, 5.014, 15.217], [5.718, 0.02, 5.907], [2.946, 6.941, 5.557], [10.32, 0.242, 17.835], [2.605, 1.796, 16.301], [6.468, 9.349, 21.846], [2.935, 0.322, 17.846], [10.04, 5.601, 18.05], [6.465, 4.102, 21.848], [2.015, 3.159, 14.586], [8.218, 3.776, 23.659], [8.218, 9.028, 23.66], [4.716, 5.216, 22.141], [8.231, 5.486, 19.994], [1.281, 0.213, 20.028], [10.034, 1.419, 19.436], [9.966, 9.35, 21.843], [1.224, 1.334, 23.606], [8.216, 10.465, 22.133], [1.283, 9.449, 18.452], [2.925, 6.818, 19.552], [1.005, 4.257, 18.389], [9.97, 1.376, 21.652], [4.718, 1.334, 23.606], [2.964, 4.103, 21.848], [4.997, 8.07, 16.53], [8.309, 5.389, 15.803], [4.718, 10.464, 22.134], [8.193, 0.733, 19.926], [1.215, 3.774, 23.666], [8.271, 8.094, 19.624], [4.434, 5.608, 12.549], [6.467, 6.626, 21.657], [2.966, 7.88, 23.238], [1.247, 5.488, 20.055], [2.966, 2.627, 23.233], [4.902, 4.326, 18.199], [9.967, 2.63, 23.234], [1.348, 2.683, 19.588], [9.347, 8.918, 16.235], [1.212, 9.027, 23.66], [1.217, 5.215, 22.141], [9.944, 6.975, 19.536], [3.93, 1.429, 14.995], [2.969, 1.38, 21.646], [2.834, 8.196, 17.934], [3.131, 1.672, 19.567], [4.713, 3.774, 23.662], [6.674, 7.014, 19.677], [4.676, 9.434, 17.978], [9.97, 4.099, 21.847], [8.21, 1.337, 23.604], [1.235, 8.024, 19.924], [1.223, 6.587, 23.61], [1.216, 10.466, 22.133], [4.927, 8.043, 19.419], [2.971, 6.63, 21.654], [2.965, 9.354, 21.851], [9.966, 6.626, 21.656], [8.219, 6.586, 23.612], [6.647, 3.22, 18.218], [6.354, 1.479, 19.391], [6.465, 1.377, 21.648], [4.718, 9.024, 23.66], [6.468, 7.878, 23.238], [3.366, 2.972, 17.783], [6.069, 0.302, 17.841], [9.967, 7.882, 23.236], [4.644, 5.496, 19.888], [9.566, 3.132, 18.583], [6.465, 2.629, 23.231], [8.219, 5.216, 22.139], [4.717, 6.583, 23.616], [2.66, 5.568, 17.948], [4.635, 0.198, 19.965], [2.891, 3.893, 11.856], [2.728, 1.34, 13.489], [1.127, 3.807, 15.37], [0.221, 0.499, 14.51], [8.275, 4.553, 18.026], [9.597, 10.393, 14.856], [4.798, 5.358, 16.355], [10.365, 8.173, 17.808], [7.591, 8.282, 16.475], [3.379, 6.866, 16.347], [6.515, 6.648, 16.18], [2.55, 7.901, 14.927], [4.891, 6.884, 12.329], [4.101, 4.318, 12.368], [2.91, 9.978, 13.107], [1.376, 0.544, 15.241], [5.798, 7.121, 11.333], [4.756, 2.784, 19.812], [6.623, 5.889, 18.017], [0.962, 3.183, 16.609]]}, "structure_after_r2SCAN": {"cell_angstrom": [10.5, 10.5, 29.0], "elements": "O Si O Si O O O O O O Si O Si O O O O Si O Si O O O Si O O Si O O O O Si Si Si O O Si O Si O O O O O O O Si Si Si O Si O Si Si O Si O O O O Si O Si Si O O O O O O Si O O Hf O O O O O O O Hf O O Hf O O Hf Hf Hf Hf O O O O O Hf O O O O O Hf O Hf Hf Hf O Hf O Hf Hf O O O Hf O Hf Hf O O O O Hf O O O O O O Hf O O Hf O O Hf O O Hf Hf O O O O Sc B B Sc O O O O Sc Sc O B B O O O O O O", "tags": "10001100010110110101101110011001111100011100111000100111100001000000010011211212221112221112221121211221212112211211211221221222211222112112221111111111111111111111", "positions_angstrom": [[1.426, 3.817, 9.668], [8.499, 0.38, 6.557], [6.005, 5.307, 8.149], [9.253, 5.872, 7.092], [6.908, 1.824, 12.32], [6.585, 3.61, 10.33], [2.183, 1.842, 8.338], [8.112, 10.235, 8.0], [0.698, 2.908, 6.417], [6.232, 8.98, 9.449], [9.8, 2.844, 7.264], [9.199, 5.412, 10.611], [1.025, 2.262, 9.372], [5.594, 0.103, 7.53], [10.383, 7.684, 14.806], [9.127, 0.744, 11.642], [1.512, 9.627, 8.006], [6.81, 8.395, 10.848], [10.091, 1.973, 8.601], [9.378, 6.897, 9.972], [4.169, 4.203, 9.558], [7.318, 10.379, 5.545], [6.935, 0.913, 9.93], [2.759, 4.481, 10.308], [6.974, 9.662, 11.876], [7.854, 5.862, 6.26], [1.434, 7.113, 6.243], [0.743, 1.524, 13.291], [2.728, 8.456, 9.975], [1.994, 0.681, 5.977], [9.397, 4.352, 7.63], [1.837, 7.457, 10.913], [10.352, 1.756, 11.954], [10.095, 6.106, 14.716], [9.624, 5.761, 13.187], [4.59, 8.058, 13.005], [5.011, 2.874, 6.342], [5.503, 6.865, 6.042], [4.252, 7.87, 6.05], [8.305, 7.877, 10.632], [2.027, 7.874, 12.442], [0.968, 1.511, 10.788], [9.069, 6.907, 8.355], [4.816, 9.271, 5.334], [0.309, 7.498, 10.401], [2.454, 6.027, 10.51], [6.539, 3.341, 11.954], [2.5, 8.381, 8.398], [2.096, 2.129, 6.733], [8.59, 2.023, 6.534], [3.104, 8.666, 13.421], [5.71, 4.23, 5.761], [5.738, 3.947, 9.025], [9.104, 4.732, 12.083], [7.575, 4.412, 12.535], [7.516, 0.626, 11.44], [9.861, 3.296, 11.978], [1.685, 7.072, 7.862], [0.053, 6.23, 6.124], [9.991, 10.393, 6.251], [1.025, 9.971, 6.476], [5.081, 3.483, 12.637], [6.66, 10.376, 8.712], [6.28, 5.552, 6.548], [3.852, 8.416, 7.516], [5.303, 1.534, 5.46], [3.381, 3.003, 6.308], [5.571, 2.79, 7.886], [1.128, 8.597, 5.648], [0.988, 5.277, 14.795], [5.718, 0.02, 5.907], [2.946, 6.941, 5.557], [11.477, 1.238, 17.823], [3.33, 2.395, 16.298], [7.378, 10.147, 21.821], [3.84, 0.952, 17.798], [10.884, 6.405, 17.956], [7.375, 4.9, 21.822], [2.754, 3.622, 14.496], [9.128, 4.574, 23.633], [9.128, 9.826, 23.634], [5.626, 6.014, 22.116], [9.131, 6.252, 19.95], [2.219, 0.96, 20.022], [10.984, 2.224, 19.448], [10.876, 10.148, 21.817], [2.134, 2.132, 23.581], [9.126, 11.263, 22.108], [2.169, 10.216, 18.404], [3.817, 7.561, 19.52], [1.83, 5.037, 18.383], [10.88, 2.174, 21.626], [5.628, 2.132, 23.58], [3.874, 4.901, 21.823], [5.762, 8.722, 16.317], [8.939, 5.769, 15.831], [5.628, 11.262, 22.108], [9.119, 1.492, 19.874], [2.125, 4.572, 23.641], [9.151, 8.839, 19.62], [4.374, 5.752, 12.543], [7.377, 7.424, 21.631], [3.876, 8.678, 23.212], [2.102, 6.267, 20.017], [3.876, 3.425, 23.208], [5.76, 4.985, 18.223], [10.877, 3.428, 23.209], [2.308, 3.464, 19.531], [10.11, 9.124, 16.094], [2.122, 9.825, 23.635], [2.127, 6.013, 22.115], [10.816, 7.745, 19.508], [4.482, 1.698, 14.952], [3.879, 2.178, 21.62], [3.692, 8.875, 17.868], [4.045, 2.368, 19.518], [5.622, 4.572, 23.636], [7.566, 7.736, 19.624], [5.566, 10.103, 17.798], [10.88, 4.897, 21.822], [9.12, 2.135, 23.578], [2.107, 8.783, 19.866], [2.133, 7.385, 23.584], [2.126, 11.264, 22.107], [5.84, 8.771, 19.273], [3.881, 7.428, 21.628], [3.875, 10.152, 21.826], [10.876, 7.424, 21.631], [9.129, 7.384, 23.586], [7.538, 3.887, 18.211], [7.259, 2.161, 19.345], [7.375, 2.175, 21.622], [5.628, 9.822, 23.634], [7.378, 8.676, 23.213], [4.366, 3.525, 17.632], [6.958, 0.968, 17.794], [10.877, 8.68, 23.21], [5.513, 6.246, 19.889], [10.482, 3.939, 18.61], [7.375, 3.427, 23.206], [9.129, 6.014, 22.113], [5.627, 7.381, 23.59], [3.575, 6.236, 17.966], [5.547, 0.951, 19.946], [2.971, 3.902, 11.836], [3.183, 1.626, 13.52], [1.855, 4.339, 15.216], [0.734, 0.986, 14.596], [9.108, 5.253, 18.005], [10.182, 10.805, 15.046], [5.576, 6.003, 16.3], [11.202, 8.992, 17.738], [8.387, 8.705, 16.697], [4.142, 7.508, 16.31], [7.218, 7.184, 16.149], [2.89, 8.248, 14.959], [4.96, 6.97, 12.304], [4.122, 4.435, 12.403], [3.111, 10.232, 13.069], [1.925, 1.187, 15.228], [5.947, 7.116, 11.362], [5.629, 3.536, 19.787], [7.388, 6.497, 18.022], [1.913, 4.036, 16.57]]}, "run_times": ["melt and quench of 2 cells with the learned potential PET-MAD, 64 runs (164 atoms): 2,344 to 6,112 s each on 4 vCPUs (AMD EPYC, Intel Xeon).", "r²SCAN relaxation, 128 runs (164 atoms): 100 to 1,274 s each on 16 vCPUs (AMD EPYC, Intel Xeon).", "HSE06 single point, 4 runs (164 atoms): 484 to 896 s each on 16 vCPUs (AMD EPYC, Intel Xeon)."]}